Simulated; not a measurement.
{"formula": "MgRu2Zn", "space_group": "P4mm", "property": "plasma frequency and Fermi velocity", "method": {"name": "r²SCAN", "program": "The DFT code and BoltzTraP2 26.3.1", "known_error": "In our tests on 28 metals, its plasma frequencies missed the measured ones by 13% in the median and were mostly too high, most of all in the magnets Fe and FeSn, at 1.7 and 2.6 times the measured."}, "notes": ["BoltzTraP2 interpolated the bands from 780 irreducible k-points. The sums over the Fermi surface are at 300 K, without spin–orbit coupling. The plasma frequency is Drude's, unscreened. All electrons are taken to have one mean free path λ, which isn't calculated. Correlations that make electrons heavier are left out."], "values": {"plasma_frequency_eV": 2.55, "rms_fermi_velocity_1e5_m_per_s": 3.66, "resistivity_times_mean_free_path_1e-16_ohm_m2": 36.5, "lowest_plasma_frequency_eV": 1.59, "highest_plasma_frequency_eV": 2.91, "resistivity_times_mean_free_path_along_best_axis_1e-16_ohm_m2": 27.7, "resistivity_times_mean_free_path_along_worst_axis_1e-16_ohm_m2": 101}, "structure": {"cell": {"a": 2.93, "c": 6.751}, "sites": [["Mg", "1a", 0, 0, 0], ["Ru", "1a", 0, 0, 0.4898], ["Ru", "1b", 0.5, 0.5, 0.2609], ["Zn", "1b", 0.5, 0.5, 0.7237]], "relaxed_in": "r²SCAN", "starting_structure": "a calculated one from the Alexandria database"}, "ground_state": {"method": "r²SCAN", "program": "dft", "energy_above_hull_meV_per_atom": 89, "magnetic_order": "none"}, "notes_on_the_results": {"notes": ["The plasma frequency is 2.91 eV in the ab plane and 1.59 along c, with a root mean square of 2.55. On their own k-mesh, these sums have 0.27 states per eV and atom at the Fermi level.", "The resistivity times λ is 27.7 × 10⁻¹⁶ Ω m² in the ab plane and 101 along c, with a harmonic mean of 36.5."]}, "run_times": {"this_property": ["r²SCAN single point with band energies, 5 runs (4 atoms, 726 k-points): from 18 s (bands at 126 k-points) to 31 s (bands at 320 k-points) on 4 vCPUs (Intel Xeon), summing to 1.9 min.", "BoltzTraP2, band interpolation and Boltzmann transport, 3 runs (4 atoms, 6 bands): from 6 s (126 irreducible k-points) to 8 s (780 irreducible k-points) on 4 vCPUs (Intel Xeon), summing to 20 s.", "Together these used 8.8 vCPU-minutes."]}}